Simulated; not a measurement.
{"property": "XPS core-level shifts at a defect", "host": "In₀.₅Ga₀.₅As, with In and Ga in alternate (001) planes (the real alloy is mostly random)", "formula": "InGaAs2", "space_group": "P-4m2", "defect": "Sn on a site of In next to a vacancy of Ga", "symbol": "Sn_In–v_Ga(-2)", "charge": -2, "series": ["Core-level shifts of Sn in In₀.₅Ga₀.₅As, with In and Ga in alternate (001) planes (the real alloy is mostly random)", "Core-level shifts of the host's atoms around a guest on a site of In next to a vacancy of Ga in In₀.₅Ga₀.₅As, with In and Ga in alternate (001) planes (the real alloy is mostly random)"], "method": "Every value is calculated by DFT, and not measured, in the plane-wave PAW program VASP 6.6.1. The cell has 216 sites, on a lattice from r²SCAN in our DFT code, with one mean-value k-point, a cutoff of 410 eV, a finer grid for the density than usual and the PAW files As_GW, Ga_GW, In and Sn_d. The start is the lowest state of this charge in an earlier search of many sites, shapes and spins, in r²SCAN and HSE06. Its relaxation is in the meta-GGA r²SCAN, as a closed shell. That state's bonds, charges and core levels are used to choose at most three atoms, within 5.5 Å of the defect. On that structure, r²SCAN, the screened hybrid HSE06 and the GGA PBEsol give each one's binding energy as the difference of two total energies (ΔSCF), without and with a whole core hole. Its electron leaves the cell, the valence electrons relax, and the atoms and the other core electrons are held. The hole has no spin, and there is no spin–orbit coupling. Such an energy holds a constant of the PAW file, so only its shift is given, from a reference in the same supercell. Our own code aligns each cell with the perfect one by its far atoms' core levels, and takes out the potential of a charged defect's images, as Kumagai and Oba's point charges (Phys. Rev. B 89, 195205) in the crystal's calculated static permittivity. Bader charges are from critic2, with the smooth valence density summed in the whole density's basins, so they can differ from all-electron ones. The warm-ups start from neutral atoms' density, which in a charged cell draws a harmless warning from VASP's mixer (BRMIX).", "definitions": "A positive shift is to a higher binding energy. It's that between two peaks of one sample, with one Fermi level, in the limit of few defects. A defect that moves the Fermi level also moves all the peaks together, which isn't counted. A charged defect's own potential is counted, with no screening by free carriers or by a nearby defect of the other sign. The initial-state part is from the Kohn–Sham core level in the ground state, and the screening part is the rest, which is negative where the electrons screen the hole better than at the reference. The final state is the one that an SCF with a closed shell reached, and there are no satellites, widths or intensities. Few atoms lie beside a dilute defect, so a shift doesn't show that its peak could be seen. A small v is a vacancy.", "lab_check": "This method missed its lab check, whose mark was a mean miss of 25%. On 36 shifts of a host's atom with one or two known bonds changed, r²SCAN's mean miss was 0.63 eV, or 56% of the measured shifts' mean size (59% in HSE06 and 52% in PBEsol). Of the 34 that were measured at 0.3 eV or more, it gave 33 the right sign and 1 almost no shift, but it gave the smaller shift of Si–H in silicon the wrong sign. All are lines of O, C, Si, Ge or As, so no metal's line was checked, and none was measured at a lone defect in a bulk crystal. They are of the same bond at a surface, at an interface or in a film, where its strain, screening and charge differ. Our shift was too large in 13 of the 14 where our defect was charged (mostly O–H), and too small in 15 of the 22 where it was neutral. On 6 shifts between two forms of a guest, mostly in heavily doped or implanted samples, r²SCAN's mean miss was 2.55 eV (89%), with every sign right. Most of that miss is from two shifts in SiO₂ between forms of opposite charge, which it made about 2.5 times too large.", "known_error": "In our tests in r²SCAN, a cell about twice as large moved 35 shifts at 16 charged defects by a mean 0.02 eV (1.5% of their mean size) and at most 0.08, and 12 shifts at 6 neutral ones by a mean 0.04 eV (6%) and at most 0.15, at a deep defect in silicon. A cutoff of 600 eV with harder PAW files for the light elements moved 20 shifts by a mean 0.01 eV (0.7%). Like atoms' core levels in the perfect cells differ by up to 0.04 eV, and mostly by under 0.01, so a shift of under 0.1 eV means little. Searching 61 defects again, with three times the random moves, found a lower state at 7 of their 183 stable charges (4%).", "notes": ["With one k-point, atoms that should be alike beside a deep defect in silicon can differ in their places and shifts, and the most shifted of them is the one given. This host's narrow gap probably gives it the same error.", "This PAW file for As freezes the shallow 3d shell that holds the hole, which can put its shifts off, above all beside O or F. "], "lines": [{"line": "Sn 3d", "atom": "Sn1", "which": "the defect's own Sn", "neighbours_in_r²SCAN": "4 As at 2.59 to 2.65 Å", "Bader_charge_in_r²SCAN_e": 0.77, "against": "the line of Sn_In(+1) in the same crystal", "shift_eV": {"r²SCAN": -0.76, "HSE06": -0.77, "PBEsol": -0.71}, "agreement_between_methods": "The three methods agree on the sign. They span 0.06 eV, or 8% of their mean size.", "parts_in_r²SCAN_eV": {"initial_state": -0.76, "screening": 0.0}, "alignment_and_images_included_in_r²SCAN_eV": -0.5, "reference_sites_in_r²SCAN": [{"neighbours": "4 As at 2.62 Å", "Bader_charge_e": 0.81}]}, {"line": "As 3d", "atom": "As5", "which": "the As whose bonds the defect changes most, or one of several such, which is on or near a site of its own, 2.3 Å from the nearest part of the defect", "neighbours_in_r²SCAN": "1 Ga at 2.47 Å, 1 Sn at 2.59 Å and 1 In at 2.62 Å", "Bader_charge_in_r²SCAN_e": -0.5, "against": "the line of As in the perfect crystal", "shift_eV": {"r²SCAN": -0.59, "HSE06": -0.61, "PBEsol": -0.55}, "agreement_between_methods": "The three methods agree on the sign. They span 0.06 eV, or 10% of their mean size.", "parts_in_r²SCAN_eV": {"initial_state": -0.56, "screening": -0.03}, "alignment_and_images_included_in_r²SCAN_eV": -0.32, "reference_sites_in_r²SCAN": [{"neighbours": "2 Ga at 2.48 Å and 2 In at 2.63 Å", "Bader_charge_e": -0.69}]}, {"line": "As 3d", "atom": "As4", "which": "of the As at and around the defect, the one with the largest initial-state shift, which is on or near a site of its own, 2.2 Å from the nearest part of the defect", "neighbours_in_r²SCAN": "1 Ga at 2.42 Å and 2 In at 2.60 Å", "Bader_charge_in_r²SCAN_e": -0.55, "against": "the line of As in the perfect crystal", "shift_eV": {"r²SCAN": -1.02, "HSE06": -1.04, "PBEsol": -0.91}, "agreement_between_methods": "The three methods agree on the sign. They span 0.13 eV, or 13% of their mean size.", "parts_in_r²SCAN_eV": {"initial_state": -0.98, "screening": -0.04}, "alignment_and_images_included_in_r²SCAN_eV": -0.31, "reference_sites_in_r²SCAN": [{"neighbours": "2 Ga at 2.48 Å and 2 In at 2.63 Å", "Bader_charge_e": -0.69}]}], "structure_in_r²SCAN": {"shape": "One Sn lies on a 4-fold site of In, with 4 As at 2.59 to 2.65 Å. A 4-fold site of Ga is empty, 4.10 Å from the Sn.", "largest_force_eV_per_Å": 0.03, "triplet_above_the_closed_shell_at_this_structure_and_k_point_eV": 1.11, "nearest_and_most_shifted_atoms": {"columns": "atom, x, y and z (Å from the defect's middle), Bader charge (e), and initial-state shift (eV; As 3d, Ga 2p, In 3d and Sn 3d) from its own site in the perfect crystal, or for one of the defect's own atoms from its reference. The initial-state shifts of Ga and In are rough here, with the d shell frozen, which has moved them by up to 0.6 eV, or more than their size", "rows": ["Sn1 -0.994 -1.051 1.451 +0.77 -0.76", "As2 1.009 2.936 -0.306 -0.53 -0.93", "As3 -0.901 1.068 -2.617 -0.54 -0.96", "As4 2.907 1.054 -2.608 -0.55 -0.98", "As5 0.962 -0.862 -0.231 -0.50 -0.56", "As6 -1.092 -3.099 3.109 -0.69 +0.02", "As7 -3.137 -1.008 -0.091 -0.69 -0.10", "As8 -1.074 1.058 3.046 -0.69 -0.07", "In9 2.975 -1.031 1.440 +0.68 -0.44", "Ga10 0.981 -3.056 -1.359 +0.64 -0.49", "In11 -0.951 3.162 1.371 +0.67 -0.47", "In12 -1.099 -0.884 -4.322 +0.67 -0.53", "In13 3.081 3.008 -4.313 +0.68 -0.53", "In14 2.952 3.153 1.402 +0.67 -0.54", "In15 3.090 -0.889 -4.322 +0.67 -0.54", "In16 -1.100 3.017 -4.324 +0.67 -0.56", "Ga17 0.998 5.128 -1.362 +0.64 -0.63", "Ga18 5.089 1.055 -1.558 +0.64 -0.65"]}, "references": {"Sn_In(+1)": "One Sn lies on a 4-fold site of In, with 4 As at 2.62 Å."}, "primitive_cell_Å": ["4.1530 0.0000 0.0000", "0.0000 4.1530 0.0000", "0.0000 0.0000 5.9224"], "supercell_matrix": [[3, -3, 0], [3, 3, 0], [0, 0, 3]], "nearest_image_Å": 17.6}, "run_times": ["r²SCAN relaxation in VASP, with core levels and a triplet's single point, 2 runs (215 to 216 atoms): 1,628 to 1,674 s each on 16 vCPUs (AMD EPYC).", "r²SCAN relaxation of the perfect cell in VASP, with core levels (216 atoms): 1,506 s on 16 vCPUs (AMD EPYC).", "r²SCAN single point in VASP, and its Bader charges in critic2, 3 runs (215 to 216 atoms): 728 to 931 s each on 16 vCPUs (AMD EPYC, Intel Xeon).", "r²SCAN single points without a core hole and with each, in VASP, from a semilocal warm-up, 3 runs (215 to 216 atoms): 1,099 to 2,023 s each on 16 vCPUs (AMD EPYC).", "HSE06 single point without a core hole, in VASP, from a semilocal warm-up, 3 runs (215 to 216 atoms): 3,170 to 3,449 s each on 16 vCPUs (AMD EPYC).", "HSE06 single point with a core hole, in VASP, from a semilocal warm-up, 5 runs (215 to 216 atoms): 2,574 to 3,336 s each on 16 vCPUs (AMD EPYC, Intel Xeon).", "PBEsol single points without a core hole and with each, in VASP, from a semilocal warm-up, 3 runs (215 to 216 atoms): 590 to 1,661 s each on 16 vCPUs (AMD EPYC).", "PBEsol single point without a core hole, in VASP, from a semilocal warm-up (216 atoms): 262 s on 16 vCPUs (AMD EPYC)."]}